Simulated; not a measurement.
{"formula": "TlGaSe2", "space_group": "C2/c", "property": "spin–orbit splittings at the band edges", "method": {"name": "r²SCAN with spin–orbit coupling", "program": "dft", "known_error": "In our tests on 11 semiconductors with no atom heavier than tellurium, r²SCAN's split-off energies were typically 5% under the measured ones (in Carrier and Wei, arXiv:cond-mat/0403409), while its gaps are usually too narrow, and its spin splittings have had only one test against measurement (Sakano et al., arXiv:1205.3005)."}, "notes": ["The bands, and so the gap, were made self-consistent with spin–orbit coupling, with no atom moved.", "The crystal has an inversion, which with time reversal keeps every level twofold, so no band's spins are split.", "Coordinates of k are in the reciprocal axes of the conventional cell.", "The remaining notes are on the crystal's structure and ground state.", "The gap in r²SCAN+rVV10 is typically 20 to 30% too narrow, by our tests.", "With spin–orbit coupling a gap in r²SCAN+rVV10 is usually too narrow, so it needn't be nearer the real one than the gap without."], "caution": "The crystal's structure or ground state is in some doubt; see the notes after the results.", "values": {"r²SCAN_gap_without_the_coupling_eV": 1.57, "r²SCAN_gap_with_the_coupling_eV": 1.33, "valence_top_at": "Γ", "conduction_bottom_at": "near k = (0, 0.25, 0)", "valence_spin_splitting_meV": 0, "valence_spin_splitting_coefficient_α_eV_Å": 0, "conduction_spin_splitting_meV": 0, "conduction_spin_splitting_coefficient_α_eV_Å": 0}, "measured": ["Measured: band gap 1.93 eV (indirect).", "Measured: band gap 1.95 eV (monoclinic, indirect)."], "structure": {"cell": {"a": 10.753, "b": 10.746, "c": 15.628, "beta": 100.84}, "sites": [["Tl", "8f", 0.0471, 0.2002, 0.391], ["Tl", "8f", 0.2165, 0.4426, 0.119], ["Ga", "8f", 0.0999, 0.1839, 0.6622], ["Ga", "8f", 0.1475, 0.4311, 0.8405], ["Se", "4e", 0, 0.4337, 0.25], ["Se", "4e", 0, 0.9546, 0.25], ["Se", "8f", 0.0499, 0.306, 0.9361], ["Se", "8f", 0.2045, 0.0632, 0.5667], ["Se", "8f", 0.2391, 0.1936, 0.2469]], "relaxed_in": "r²SCAN+rVV10", "starting_structure": "a measured one from the Crystallography Open Database"}, "ground_state": {"method": "r²SCAN+rVV10", "program": "dft", "energy_above_hull_meV_per_atom": 0, "magnetic_order": "none"}, "notes_on_the_results": {"notes": ["Without the coupling, neither edge is a threefold level that lies clear of the other bands, so no split-off energy is given.", "The remaining notes are on the crystal's structure and ground state.", "The ground state's band edges weren't searched for again with spin–orbit coupling, so its gap with that may be too wide."]}, "run_times": {"this_property": ["r²SCAN single point (32 atoms, 16 k-points): 21 s on 4 vCPUs (AMD EPYC).", "r²SCAN single point (32 atoms, 48 k-points): 58 s on 16 vCPUs (Intel Xeon).", "r²SCAN single point with band energies, 4 runs (32 atoms, 16 k-points): from 14 s (bands at 9 k-points) to 56 s (bands at 52 k-points) on 16 vCPUs (AMD EPYC), summing to 2.0 min.", "r²SCAN+SOC single point with band energies (32 atoms, 16 k-points, with a search for the band edges over many further k-points): 54 s on 16 vCPUs (AMD EPYC).", "Together these used 64 vCPU-minutes."]}}